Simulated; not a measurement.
{"formula": "Ni4Cu2Al", "space_group": "P2_1/m", "property": "plasma frequency and Fermi velocity", "method": {"name": "r²SCAN", "program": "The DFT code and BoltzTraP2 26.3.1", "known_error": "In our tests on 28 metals, its plasma frequencies missed the measured ones by 13% in the median and were mostly too high, most of all in the magnets Fe and FeSn, at 1.7 and 2.6 times the measured."}, "notes": ["BoltzTraP2 interpolated the bands from 10120 irreducible k-points. The sums over the Fermi surface are at 300 K, without spin–orbit coupling. The plasma frequency is Drude's, unscreened. All electrons are taken to have one mean free path λ, which isn't calculated. Correlations that make electrons heavier are left out.", "These are the figures of the magnetic order that is given, and can change much with that order."], "caution": "The crystal's structure or ground state is in some doubt; see the notes after the results.", "structure": {"cell": {"a": 5.488, "b": 3.565, "c": 7.947, "beta": 96.59}, "sites": [["Ni", "2e", 0.0033, 0.25, 0.2537], ["Ni", "2e", 0.2769, 0.25, 0.6775], ["Ni", "2e", 0.5752, 0.25, 0.1103], ["Ni", "2e", 0.8627, 0.25, 0.5348], ["Cu", "2e", 0.1441, 0.25, 0.9608], ["Cu", "2e", 0.4327, 0.25, 0.3972], ["Al", "2e", 0.705, 0.25, 0.8188]], "relaxed_in": "r²SCAN", "starting_structure": "a calculated one from the Alexandria database"}, "values": {"plasma_frequency_eV": 3.07, "rms_fermi_velocity_1e5_m_per_s": 2.25, "resistivity_times_mean_free_path_1e-16_ohm_m2": 13.6, "lowest_plasma_frequency_eV": 2.95, "highest_plasma_frequency_eV": 3.25, "resistivity_times_mean_free_path_along_best_axis_1e-16_ohm_m2": 12.1, "resistivity_times_mean_free_path_along_worst_axis_1e-16_ohm_m2": 15.3}, "ground_state": {"method": "r²SCAN", "program": "dft", "energy_above_hull_meV_per_atom": 75, "magnetic_order": "antiferromagnetic", "kind_of_order_is_decided_in_this_method": false}, "notes_on_the_results": {"notes": ["The plasma frequency is 3.25 eV at 9° from the normal to the ab plane, 2.99 along b and 2.95 at 9° from a, with a root mean square of 3.07. On their own k-mesh, these sums have 0.78 states per eV and atom at the Fermi level.", "The resistivity times λ is 12.1 × 10⁻¹⁶ Ω m² at 14° from the normal to the ab plane, 13.8 along b and 15.3 at 14° from a, with a harmonic mean of 13.6.", "The remaining notes are on the crystal's structure and ground state.", "The magnetic order is undecided, since the lowest states are too close to rank with confidence. DFT often gives a metal weak moments that the real one lacks, so this one's may not be real."]}, "run_times": {"this_property": ["r²SCAN single point with band energies, 104 runs (28 atoms, 280 k-points, spin-polarised): from 1.7 min (bands at 174 k-points) to 8.9 min (bands at 175 k-points) on 16 vCPUs, summing to 6.6 h.", "BoltzTraP2, band interpolation and Boltzmann transport, 4 runs (28 atoms, 38 bands): from 6 s (78 irreducible k-points) to 20 s (1,330 irreducible k-points) on 4 vCPUs (AMD EPYC), summing to 43 s.", "BoltzTraP2, band interpolation and Boltzmann transport, 2 runs (28 atoms, 38 bands): 51 s (3,738 irreducible k-points) and 5.0 min (10,120 irreducible k-points) on 32 vCPUs.", "Together these used 109 vCPU-hours."]}}